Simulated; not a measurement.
{"formula": "CuAl", "space_group": "P2_12_12_1", "property": "Bader charges", "method": {"name": "r²SCAN, with Bader's analysis of the density", "program": "our DFT code", "known_error": "In our tests on over 100 crystals, our DFT code's and VASP's mean charges of an element differed by 0.01 e in the median, and by about 0.3 e at most, in perchlorates, where our DFT code's match a calculation with all the electrons."}, "notes": ["Sites are numbered by element in the order of the structure's list, and are given only where an element's atoms differ by 0.05 e or more.", "A Bader charge is not an oxidation state: in a salt it's usually smaller, and in an alloy it also counts how the atoms share the space.", "Our own script averages the atoms' charges, and gives any maximum of the density on a bond between two like atoms of a non-metal or metalloid to those atoms.", "Electrons between the atoms, as in an electride, count as an atom's unless the density has a maximum there."], "caution": "The crystal's structure or ground state is in some doubt; see the notes after the results.", "structure": {"cell": {"a": 4.666, "b": 4.945, "c": 9.237}, "sites": [["Cu", "4a", 0.1756, 0.0016, 0.3209], ["Cu", "4a", 0.1835, 0.3146, 0.5582], ["Al", "4a", 0.1562, 0.1783, 0.0624], ["Al", "4a", 0.1629, 0.5123, 0.8043]], "relaxed_in": "r²SCAN", "starting_structure": "a calculated one from the Alexandria database"}, "values": {"mean_charges_e": {"Cu": -1.21, "Al": 1.21}, "charges_of_unlike_sites_e": {"Cu1": -1.44, "Cu2": -0.98, "Al1": 1.1, "Al2": 1.32}, "mean_basin_volumes_Å3": {"Cu": 17.2, "Al": 9.4}}, "ground_state": {"method": "r²SCAN", "program": "our DFT code", "energy_above_hull_meV_per_atom": 95, "magnetic_order": "none"}, "notes_on_the_results": {"notes": ["The remaining notes are on the crystal's structure and ground state.", "The crystal lies 95 meV per atom above another structure of this formula, a measured one (COD 9017528) in space group C2/m."]}, "run_times": {"this_property": ["Our DFT code, r²SCAN single point with Bader charges (16 atoms, 432 k-points): 24 s on 16 vCPUs (AMD EPYC)."]}}